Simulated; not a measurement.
{"formula": "Na4FeO3", "space_group": "P2_1/c", "property": "magnetic ground state among collinear orders", "method": {"name": "r²SCAN+U (U = 2.5 eV on Fe)", "program": "dft", "known_error": "On oxides and halides with a U in our tests, it told rightly whether a magnet has a net moment or is an antiferromagnet in 158 of 184, missed measured ordered moments by 0.3 μB on average, and gave an order to 10 of 11 that really have none. Its competing phases and elements may have used any of our builds. Put on one zero, their energies agreed within 0.13 meV per atom in nine of ten, but about one magnetic run in fifty ended in another state."}, "notes": ["The moments are spins alone, and a site's is that within a sphere whose radius is about 0.4 of its atom's shortest bond.", "A label such as Fe1 counts that element's sites, in the structure's order.", "In our tests on oxides, the gap in r²SCAN with a U missed measured ones by 0.5 eV on average, and was about as often too wide as too narrow."], "caution": "Some of these results are doubtful; see the notes after them.", "structure": {"cell": {"a": 8.162, "b": 11.53, "c": 10.585, "beta": 110.39}, "sites": [["Na", "4e", 0.0711, 0.1918, 0.1417], ["Na", "4e", 0.1276, 0.7098, 0.1253], ["Na", "4e", 0.1778, 0.0355, 0.5602], ["Na", "4e", 0.201, 0.5273, 0.5425], ["Na", "4e", 0.3037, 0.2086, 0.9704], ["Na", "4e", 0.314, 0.7289, 0.9273], ["Na", "4e", 0.3897, 0.0386, 0.3699], ["Na", "4e", 0.4212, 0.5474, 0.3608], ["Fe", "4e", 0.0124, 0.0569, 0.7569], ["Fe", "4e", 0.4614, 0.1999, 0.7445], ["O", "4e", 0.0252, 0.1289, 0.9185], ["O", "4e", 0.0747, 0.6205, 0.9196], ["O", "4e", 0.1293, 0.5875, 0.2861], ["O", "4e", 0.3704, 0.1501, 0.1961], ["O", "4e", 0.4371, 0.1199, 0.5811], ["O", "4e", 0.4601, 0.6342, 0.5826]], "relaxed_in": "r²SCAN+U (U = 2.5 eV on Fe)", "starting_structure": "a calculated one from the Materials Project"}, "values": {"magnetic_order": "antiferromagnetic", "kind_of_order_is_decided_in_this_method": true, "net_moment_μB_per_formula_unit": 0.0, "site_moments_μB": {"Fe1": [3.25, -3.25], "Fe2": [3.26, -3.26], "O1": [0.13, -0.13], "O2": [0.11, -0.11], "O3": [0.13, -0.13], "O4": [0.13, -0.13], "O5": [0.12, -0.12], "O6": [0.12, -0.12]}, "list_of_orders": [{"order": "the ground state's order (spins opposed in all of the Fe1–Fe2 pairs at 4.06 Å, all at 4.75 Å, all of the Fe1–Fe1 pairs at 5.38 Å and none of the Fe2–Fe2 pairs at 5.42 Å)", "energy_meV_per_magnetic_atom": -8.7}, {"order": "spins opposed in all of the Fe1–Fe2 pairs at 4.06 Å, all at 4.75 Å, none of the Fe1–Fe1 pairs at 5.38 Å and all of the Fe2–Fe2 pairs at 5.42 Å", "energy_meV_per_magnetic_atom": -8.4}, {"order": "spins opposed in all of the Fe1–Fe2 pairs at 4.06 Å, all at 4.75 Å, half of the Fe1–Fe1 pairs at 5.38 Å and half of the Fe2–Fe2 pairs at 5.42 Å", "energy_meV_per_magnetic_atom": -7.8}, {"order": "parallel spins", "energy_meV_per_magnetic_atom": 0}]}, "ground_state": {"method": "r²SCAN+U", "program": "dft", "energy_above_hull_meV_per_atom": 2}, "notes_on_the_results": {"notes": ["By their coarse meshes of k-points, the list's energies can be several meV off.", "The lowest calculated mixture of competing phases rests on the fitted energy of Fe, with which that metal's compounds are usually off by 0.1 eV for each of its atoms, and seldom by over 0.3. Alloys and other metal-rich compounds of Fe are left out in r²SCAN+U, and one of them might lower the mixture.", "Spins are opposed in all of the Fe1–Fe2 pairs at 4.06 Å and in all at 4.75 Å.", "This is the lowest state found from 54 collinear starts. The list's distances and energies, per Fe, are from rougher runs with fewer k-points, on the structure relaxed from parallel spins. With the full k-points, and relaxed only where that promised a gain, this state lies 8.7 meV per Fe below parallel spins. Relaxing this order promised next to no gain, so its structure is the one to which the parallel start relaxed. The list leaves out further states, from −7.3 up.", "The electrons with a U may settle in several states, and this is the lowest that a search found in this cell."]}}